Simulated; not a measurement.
{"formula": "La3Ni4Cu2", "space_group": "C2/m", "property": "Bader charges", "method": {"name": "r²SCAN, with Bader's analysis of the density", "program": "our DFT code", "known_error": "In our tests on over 100 crystals, our DFT code's and VASP's mean charges of an element differed by 0.01 e in the median, and by about 0.3 e at most, in perchlorates, where our DFT code's match a calculation with all the electrons."}, "notes": ["A Bader charge is not an oxidation state: in a salt it's usually smaller, and in an alloy it also counts how the atoms share the space.", "Our own script averages the atoms' charges, and gives any maximum of the density on a bond between two like atoms of a non-metal or metalloid to those atoms.", "Electrons between the atoms, as in an electride, count as an atom's unless the density has a maximum there."], "values": {"mean_charges_e": {"La": 1.43, "Ni": -0.76, "Cu": -0.62}, "mean_basin_volumes_Å3": {"La": 22.0, "Ni": 18.5, "Cu": 18.1}}, "structure": {"cell": {"a": 10.715, "b": 4.133, "c": 8.174, "beta": 103.31}, "sites": [["La", "2a", 0, 0, 0], ["La", "4i", 0.3375, 0, 0.3302], ["Ni", "4i", 0.0582, 0, 0.3943], ["Ni", "4i", 0.277, 0, 0.9506], ["Cu", "4i", 0.384, 0, 0.722]], "relaxed_in": "r²SCAN", "starting_structure": "a calculated one from the Alexandria database"}, "ground_state": {"method": "r²SCAN", "program": "our DFT code", "energy_above_hull_meV_per_atom": 23, "magnetic_order": "none"}, "notes_on_the_results": {"notes": ["The remaining notes are on the crystal's structure and ground state.", "Another structure of this formula, one built by analogy with a form of La₃Ni₄Zn₂, in space group C2/m too but with its atoms arranged differently, lies 14 meV per atom below the crystal."]}, "run_times": {"this_property": ["Our DFT code, r²SCAN single point with Bader charges (9 atoms, 576 k-points): 21 s on 16 vCPUs (AMD EPYC)."]}}